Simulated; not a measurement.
{"title": "On β-ZrF₄(100), one Zr atom takes 1 HCOO in exchange for the surface's halide", "sort": "ligand exchange", "process": "A model of a step in thermal atomic layer etching. Materials and reagents are varied systematically, so this pair needn't be a known or workable etch.", "surface": "β-ZrF₄(100). The reacting atom is one of the top Zr atoms, chosen for its low coordination. It starts with 6 F as neighbours, of which 1 F is terminal.", "notation": "Each energy is that of its equation's right side less the left, so it's negative where energy is released. What isn't in square brackets is a gas.", "series": [{"series": "On fluorides and fluorinated surfaces, a metal atom takes 1 HCOO in exchange for the surface's halide", "what_changes": "the surface", "here": "β-ZrF₄(100)"}, {"series": "On surfaces of ZrF₄, a metal atom takes 1 HCOO in exchange for the surface's halide", "what_changes": "the face or the site", "here": "β-ZrF₄(100)"}, {"series": "On β-ZrF₄(100), one Zr atom takes 1 of an anionic ligand in exchange for the surface's halide", "what_changes": "the ligand", "here": "HCOO"}, {"series": "On β-ZrF₄(100), one Zr atom takes one HCOO after another", "what_changes": "their number", "here": 1}], "method": {"slab": "The slab was cut from the crystal, at r²SCAN+rVV10's lattice, as a stoichiometric and nonpolar one whose ending the learned potential PET-MAD chose. Both its sides were relaxed in r²SCAN+rVV10 before its lowest atoms were held. For this record DFT relaxed all but the 54 held atoms of the slab's 160 (Zr₃₂F₁₂₈), in a periodic cell of 12.59 by 12.59 Å at 75° (1.54 nm²) that is 32.5 Å high.", "dft": "Plane-wave PAW DFT in our DFT code, with a cutoff of 570 eV (around which the plane waves fade out), the Γ point alone, Gaussian smearing of 0.02 eV and a dipole correction. Each gas is one molecule in a box, at the same cutoff. Structures were converged on r²SCAN+rVV10's own forces, to 0.03 eV/Å unless a doubt says otherwise, by our optimiser, in which a learned potential only chooses the next point. Each energy is then a single point with a search for lower electronic states, magnetic ones included. The values in HSE06-D3(BJ), rev-vdW-DF2, RPBE and ωB97M-V are such single points on r²SCAN+rVV10's structures, and not those methods' own minima or saddles. RPBE has no dispersion term, so can put a state that dispersion binds, as it does a large adsorbed molecule, far too high.", "search": "Each changed surface was searched with the potential PET-MAD-S 1.6, learned from r²SCAN without spin, with D3(BJ) added, in 144 to 480 relaxations from random starts, short hot dynamics, ligands placed anew and hops of anions. Only forms in which every ligand is whole and bonded to the reacting atom, and no other metal atom has moved by over 1.6 Å, were counted. Those counts include a deeper search, from new starts and with more moves of anions, for the surface without its Zr atom and 4 F. The vacancy was also searched without the limit on moves, which gained 0.1 eV at most. Molecules' shapes and spins were searched with the learned potential OrbMol-v2. DFT relaxed the lowest one or few of each, and its own lowest is given. A lower form may exist.", "crystal": "The bulk crystal is ZrF₄ in the space group C2/c, relaxed in r²SCAN+rVV10, with a 3×3×4 mesh of k-points."}, "known_errors": ["This sort missed our check against the temperatures at which chlorosilanes and TiCl₄ begin to etch fluoride powders, which tests only an order. Over 17 cases, the energy of an atom's whole removal from one flat face in r²SCAN+rVV10 put 28 of 38 like pairs (74%) in the measured order, where the mark was 75% and chance gives 50%. Those cases rest on seven slabs, and no other ligand or sort of surface was tested.", "A search with twice the effort and another seed led DFT to a form of one of the changed surfaces over 0.1 eV lower in 11 of 46 repeated cases (by up to 1.33 eV). Those repeats were made without any deeper search. On halides, slabs with 1.5 to 2.1 times the atoms changed 12 cases' energies by 0.076 eV on average (2.1% of their mean size), and by at most 0.22. VASP, on the same structures and where it found the same total moments, changed 26 cases' energies by 0.035 eV on average (1.3% of their mean size), and by at most 0.18. A finer k-mesh changed 24 cases' energies by 0.007 eV on average (0.2% of their mean size), and by at most 0.08.", "With two or more ligands on the atom, one search alone can miss a far lower form. ", "Molecules and crystals passed our check of the changes between like cases, against measured or tabulated enthalpies, which include the vibrations that these energies lack. r²SCAN+rVV10's mean errors, with their shares of the enthalpies' mean size, were 0.17 eV (5%) for 19 sublimations of halides, 0.10 eV (9%) for 13 gaseous dimers and adducts, 0.31 eV (33%) for 9 gas reactions that each exchange two to four F for Cl (half of it from InF₃ alone) and 0.33 eV (35%) for 4 reactions that form gaseous acetylacetonates. In the first two groups its values mostly lie above the enthalpies. On r²SCAN+rVV10's structures the four shares were 4, 8, 50 and 52% in HSE06-D3(BJ); 11, 10, 39 and 46% in rev-vdW-DF2; 43, 42, 41 and 53% in RPBE; 4, 5, 35 and 24% in ωB97M-V.", "Energies are electronic ones, extrapolated to no smearing, with no zero-point, thermal or entropy terms and no spin–orbit coupling. They hold for this slab and coverage, and the slab's size wasn't varied for this case.", "These are differences between minima. No barrier was calculated, nor any decomposition of the ligands, and each gas is the one written molecule, though some would condense or form larger ones."], "values": [{"quantity": "energy to take up the last ligand from its acid", "definition": "[the starting surface] + HCOOH → [the surface with 1 HCOO on its Zr atom and 1 F fewer] + HF", "eV": {"r²SCAN+rVV10": -0.51, "HSE06-D3(BJ)": -0.47, "rev-vdW-DF2": -0.33, "RPBE": 0.3, "ωB97M-V": -0.54}, "agreement": "The 4 methods with dispersion agree on the sign, and span 0.21 eV, or 41% of r²SCAN+rVV10's value. RPBE, without dispersion, has the opposite sign to r²SCAN+rVV10."}, {"quantity": "energy for the atom to leave with its ligands", "definition": "[the surface with 1 HCOO on its Zr atom and 1 F fewer] → [the surface without its Zr atom and 4 F] + ZrF₃(HCOO)", "eV": {"r²SCAN+rVV10": 4.17, "HSE06-D3(BJ)": 3.8, "rev-vdW-DF2": 3.18, "RPBE": 0.79, "ωB97M-V": 4.23}, "agreement": "The 4 methods with dispersion agree on the sign, and span 1.05 eV, or 25% of r²SCAN+rVV10's value. RPBE, without dispersion, has the same sign as r²SCAN+rVV10."}, {"quantity": "energy for the atom to leave as its plain halide", "definition": "[the starting surface] → [the surface without its Zr atom and 4 F] + ZrF₄", "eV": {"r²SCAN+rVV10": 3.45, "HSE06-D3(BJ)": 3.1, "rev-vdW-DF2": 2.56, "RPBE": 0.65, "ωB97M-V": 3.49}, "agreement": "The 4 methods with dispersion agree on the sign, and span 0.93 eV, or 27% of r²SCAN+rVV10's value. RPBE, without dispersion, has the same sign as r²SCAN+rVV10."}, {"quantity": "energy of the whole removal from this site", "definition": "[the starting surface] + HCOOH → [the surface without its Zr atom and 4 F] + ZrF₃(HCOO) + HF", "eV": {"r²SCAN+rVV10": 3.66, "HSE06-D3(BJ)": 3.33, "rev-vdW-DF2": 2.85, "RPBE": 1.09, "ωB97M-V": 3.7}, "agreement": "The 4 methods with dispersion agree on the sign, and span 0.85 eV, or 23% of r²SCAN+rVV10's value. RPBE, without dispersion, has the same sign as r²SCAN+rVV10."}, {"quantity": "energy of the whole removal from the bulk crystal", "definition": "[one Zr atom's share of the bulk crystal] + HCOOH → ZrF₃(HCOO) + HF", "eV": {"r²SCAN+rVV10": 2.8, "HSE06-D3(BJ)": 2.52, "rev-vdW-DF2": 2.18, "RPBE": 0.81, "ωB97M-V": 2.83}, "agreement": "The 4 methods with dispersion agree on the sign, and span 0.65 eV, or 23% of r²SCAN+rVV10's value. RPBE, without dispersion, has the same sign as r²SCAN+rVV10."}], "states": {"about": "All of these are r²SCAN+rVV10's, unless a key names another method. An atom's number is its place in the cell, and a bonded neighbour is any atom within about 1.3 times the sum of the covalent radii. A slab's gap and edges are those of the whole thin slab at its k-points, surface states and underside included, so they aren't the material's own. Where a molecule has no bound empty level, its LUMO is a state of its box. The dipole is the whole cell's, and is positive where its positive end is on top. Numbers differ from state to state. Positions are those of the reacting atom, its ligands and their bonded neighbours, or of the atoms around a vacancy, with the vacuum along +z.", "each": [{"state": "the starting surface", "formula": "Zr₃₂F₁₂₈", "bonded_neighbours_Å": {"Zr25": "F143 1.87, F133 2.02, F110 2.03, F119 2.04, F124 2.05, F116 2.12"}, "bonds_that_tie_it_to_the_surface_Å": {"Zr25": [2.02, 2.03, 2.04, 2.05, 2.12]}, "bader_charges_e": {"Zr25": 2.88}, "gap_eV": {"r²SCAN+rVV10": 5.56, "HSE06-D3(BJ)": 7.06}, "band_edges_from_the_vacuum_eV": {"r²SCAN+rVV10": {"highest_filled": -10.82, "lowest_empty": -5.26}, "HSE06-D3(BJ)": {"highest_filled": -11.98, "lowest_empty": -4.92}}, "dipole_e_Å": 0.01, "positions_Å": "Zr25 15.18 11.83 17.91; F110 17.09 11.22 18.23; F116 15.98 12.85 16.23; F119 13.26 11.81 17.20; F124 15.23 10.32 16.52; F133 14.82 13.74 18.44; F143 14.66 11.03 19.52"}, {"state": "the surface with 1 HCOO on its Zr atom and 1 F fewer", "formula": "Zr₃₂CHO₂F₁₂₇", "other_starts_relaxed_by_dft_lie_higher_by_eV": [0.07, 0.34, 0.37], "bonded_neighbours_Å": {"Zr25": "F143 1.88, F110 2.09, F119 2.10, F133 2.11, F116 2.12, F124 2.13, O160 2.17"}, "bonds_that_tie_it_to_the_surface_Å": {"Zr25": [2.09, 2.1, 2.11, 2.12, 2.13]}, "ligands'_bonds_to_metal_atoms_Å": ["HCOO: O160–Zr25 2.17, O162–Zr24 2.12"], "rise_from_its_starting_place_Å": 0.01, "bader_charges_e": {"Zr25": 2.89, "O160": -1.26, "O162": -1.25, "sum over the ligands": -0.65}, "gap_eV": {"r²SCAN+rVV10": 4.5, "HSE06-D3(BJ)": 5.83}, "band_edges_from_the_vacuum_eV": {"r²SCAN+rVV10": {"highest_filled": -9.54, "lowest_empty": -5.04}, "HSE06-D3(BJ)": {"highest_filled": -10.53, "lowest_empty": -4.69}}, "dipole_e_Å": 0.2, "positions_Å": "Zr24 13.93 15.76 17.95; Zr25 15.20 11.94 17.92; F110 17.02 10.96 18.24; F116 15.95 12.89 16.17; F119 13.28 11.53 17.19; F124 15.32 10.37 16.49; F133 14.02 13.69 18.00; F143 14.63 11.27 19.58; O160 16.48 13.42 18.85; C161 16.58 14.62 19.22; O162 15.79 15.56 18.93; H163 17.45 14.88 19.83"}, {"state": "HCOOH", "formula": "CH₂O₂", "bonded_neighbours_Å": {"H1": "O2 0.97"}, "bader_charges_e": {"H1": 0.59, "O4": -1.21}}, {"state": "HF", "formula": "HF", "bonded_neighbours_Å": {"H1": "F2 0.92"}, "bader_charges_e": {"H1": 0.72, "F2": -0.72}}, {"state": "the surface without its Zr atom and 4 F", "formula": "Zr₃₁F₁₂₄", "other_starts_relaxed_by_dft_lie_higher_by_eV": [0.0, 0.06, 0.11, 0.2], "bonded_neighbours_Å": {"F121": "Zr27 1.91", "F129": "Zr24 1.89", "F109": "Zr21 1.89", "Zr24": "F139 1.89, F129 1.89, F114 2.02, F115 2.12, F140 2.15, F120 2.17", "Zr21": "F109 1.89, F137 1.89, F138 2.05, F110 2.08, F112 2.13, F124 2.15", "Zr23": "F144 1.86, F111 2.04, F113 2.07, F116 2.07, F132 2.08, F123 2.09", "Zr26": "F89 2.03, F69 2.04, F120 2.05, F91 2.05, F67 2.09, F131 2.10, F128 2.11", "F116": "Zr23 2.07, Zr7 2.21"}, "gap_eV": {"r²SCAN+rVV10": 5.34, "HSE06-D3(BJ)": 6.87}, "dipole_e_Å": -0.05, "positions_Å": "Zr21 18.72 9.60 18.00; Zr23 11.12 11.19 16.97; Zr24 13.94 15.61 17.89; Zr26 16.74 14.57 15.05; F109 17.22 10.01 19.06; F116 12.07 10.85 15.17; F121 15.20 10.43 16.27; F129 13.27 13.93 18.42"}, {"state": "ZrF₃(HCOO)", "formula": "ZrCHO₂F₃", "bonded_neighbours_Å": {"Zr1": "F4 1.89, F2 1.89, F3 1.90, O5 2.20, O7 2.25, C6 2.57"}, "bader_charges_e": {"Zr1": 2.74, "F2": -0.68, "F3": -0.69, "F4": -0.68, "O5": -1.24, "O7": -1.24}, "homo_lumo_gap_eV": {"r²SCAN+rVV10": 6.07, "HSE06-D3(BJ)": 7.46}, "positions_Å": "Zr1 8.88 9.13 7.71; F2 8.19 10.62 6.76; F3 9.30 9.86 9.42; F4 10.55 8.53 7.06; O5 7.53 7.74 8.75; C6 7.18 7.20 7.66; O7 7.66 7.62 6.57; H8 6.46 6.38 7.67"}, {"state": "ZrF₄", "formula": "ZrF₄", "bonded_neighbours_Å": {"Zr1": "F5 1.90, F3 1.90, F2 1.90, F4 1.90"}, "bader_charges_e": {"Zr1": 2.75, "F5": -0.69}}]}, "run_times": ["r²SCAN+rVV10 relaxation in our DFT code, with the learned potential PET-MAD choosing the steps, 15 runs (155 to 163 atoms): 52 to 132 s each on 16 vCPUs (AMD EPYC, Intel Xeon).", "r²SCAN+rVV10 single point in our DFT code, with a search for lower electronic states, 15 runs (155 to 163 atoms): 105 to 361 s each on 16 vCPUs (AMD EPYC, Intel Xeon).", "search for low forms with the learned potential PET-MAD and D3(BJ), 3 runs (155 to 163 atoms): 2,178 to 3,396 s each on 16 vCPUs (Intel Xeon).", "search for low forms with the learned potential PET-MAD and D3(BJ), 3 runs (155 to 160 atoms): 2,904 to 3,748 s each on 32 vCPUs (AMD EPYC).", "rev-vdW-DF2 single point in our DFT code, with a search for lower electronic states, 4 runs (155 to 163 atoms): 51 to 91 s each on 16 vCPUs (AMD EPYC).", "RPBE single point in our DFT code, with a search for lower electronic states, 4 runs (155 to 163 atoms): 42 to 129 s each on 16 vCPUs (AMD EPYC, Intel Xeon).", "HSE06-D3(BJ) single point in our DFT code, with a search for lower electronic states, 2 runs (155 to 160 atoms): 21 to 23 s each on one H200.", "ωB97M-V single point in our DFT code, with a search for lower electronic states (160 atoms): 59 s on one H200.", "HSE06-D3(BJ) single point in our DFT code, with a search for lower electronic states (163 atoms): 1,425 s on 16 vCPUs (Intel Xeon).", "a run of our DFT code that needed more memory (163 atoms): 1,060 s on 16 vCPUs (AMD EPYC).", "ωB97M-V single point in our DFT code, with a search for lower electronic states (163 atoms): 3,591 s on 32 vCPUs (AMD EPYC 9755).", "search for a molecule's low forms with the learned potential OrbMol-v2, 4 runs (2 to 8 atoms): 11 to 20 s each on 8 vCPUs (AMD EPYC, Intel Xeon).", "r²SCAN+rVV10 relaxation of a molecule in our DFT code, with the learned potential OrbMol-v2 choosing the steps, 4 runs (2 to 8 atoms): 12 to 23 s each on 16 vCPUs (AMD EPYC).", "r²SCAN+rVV10 single point of a molecule in our DFT code, with a search for lower electronic states, 4 runs (2 to 8 atoms): 32 to 150 s each on 8 vCPUs (AMD EPYC, Intel Xeon).", "rev-vdW-DF2 single point of a molecule in our DFT code, with a search for lower electronic states, 4 runs (2 to 8 atoms): 18 to 57 s each on 8 vCPUs (AMD EPYC, Intel Xeon).", "RPBE single point of a molecule in our DFT code, with a search for lower electronic states, 4 runs (2 to 8 atoms): 9 to 31 s each on 8 vCPUs (AMD EPYC, Intel Xeon).", "HSE06-D3(BJ) single point of a molecule in our DFT code, with a search for lower electronic states, 2 runs (2 to 5 atoms): 19 to 28 s each on 8 vCPUs (AMD EPYC).", "ωB97M-V single point of a molecule in our DFT code, with a search for lower electronic states, 2 runs (2 to 5 atoms): 66 to 72 s each on 8 vCPUs (AMD EPYC).", "HSE06-D3(BJ) single point in our DFT code, with a search for lower electronic states (155 atoms): 22 s on one H100.", "ωB97M-V single point in our DFT code, with a search for lower electronic states, 2 runs (155 atoms): 62 to 63 s each on one H100.", "HSE06-D3(BJ) single point of a molecule in our DFT code, with a search for lower electronic states (8 atoms): 54 s on 16 vCPUs (Intel Xeon).", "ωB97M-V single point of a molecule in our DFT code, with a search for lower electronic states (8 atoms): 166 s on 16 vCPUs (Intel Xeon).", "HSE06-D3(BJ) single point of a molecule in our DFT code, with a search for lower electronic states (5 atoms): 12 s on one H200.", "ωB97M-V single point of a molecule in our DFT code, with a search for lower electronic states (5 atoms): 14 s on one H200.", "r²SCAN+rVV10 single point of the bulk crystal in our DFT code, with a search for lower electronic states (30 atoms): 18 s on 16 vCPUs (AMD EPYC).", "rev-vdW-DF2 single point of the bulk crystal in our DFT code, with a search for lower electronic states (30 atoms): 11 s on 16 vCPUs (AMD EPYC).", "RPBE single point of the bulk crystal in our DFT code, with a search for lower electronic states (30 atoms): 10 s on 16 vCPUs (AMD EPYC).", "HSE06-D3(BJ) single point of the bulk crystal in our DFT code, with a search for lower electronic states (30 atoms): 23 s on one H200.", "ωB97M-V single point of the bulk crystal in our DFT code, with a search for lower electronic states (30 atoms): 36 s on one H200."]}